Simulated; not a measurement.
{"formula": "Sc4As3", "space_group": "I-43d", "property": "magnetic moments under pressure", "method": {"name": "r²SCAN, from cells of slightly less and more volume with the shape and atoms relaxed, at 0 K", "program": "dft", "known_error": "In our tests of r²SCAN on three strongly magnetic metals, the net moment's fall with pressure was within 12% of the measured one in two of them, but three times too small in YFe₂, and in 29 crystals whose d ln m/d ln V was 1 or more, another meta-GGA found no magnetic order in half, and typically differed by a factor of two in the rest."}, "caution": "The crystal's structure or ground state is in some doubt; see the notes after the results.", "values": {"log_moment_slope_with_log_volume": 2.26, "hydrostatic_bulk_modulus_GPa": 89.8}, "structure": {"cell": {"a": 8.181}, "sites": [["Sc", "16c", 0.0698, 0.0698, 0.0698], ["As", "12a", 0.375, 0, 0.25]], "relaxed_in": "r²SCAN", "starting_structure": "a calculated one, made by putting other elements into a structure from the Materials Project or the Crystallography Open Database and relaxing it with the learned potential PET-OMat"}, "ground_state": {"method": "r²SCAN", "program": "dft", "energy_above_hull_meV_per_atom": 46, "magnetic_order": "ferromagnetic"}, "notes_on_the_results": {"notes": ["With 2% less and more volume (steps of 0.02 in ln V), and the shape and atoms relaxed, in the same magnetic order, the pressure changes by +1.86 and −1.73 GPa, which is a bulk modulus of 89.8 GPa.", "The integral of the spin density's size, which is 0.39 μB per atom, changes by −5.23% when squeezed and by +3.79% when stretched, so d ln m/d ln V is 2.26. The net moment changes by −0.129 and +0.090 μB per formula unit.", "The remaining notes are on the crystal's structure and ground state.", "DFT often gives a metal weak moments that the real one lacks, so this one's may not be real."]}, "run_times": {"this_property": ["r²SCAN relaxation in a fixed cell, 3 runs (14 atoms, 7×7×7 k-mesh, spin-polarised): from 20 s (1 step) to 34 s (3 steps) on 16 vCPUs (AMD EPYC), summing to 87 s."]}}